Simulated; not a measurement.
{"material": "amorphous Ca₀.₉Sc₀.₁O₁.₀₅ on Si", "family": "amorphous insulators on silicon, germanium and other cubic channels", "design": {"channel": "Si", "host": "Ca", "guest": "Sc", "share": 0.1, "nitrogen": 0}, "what": "one periodic stack of amorphous Ca₀.₉Sc₀.₁O₁.₀₅ and Si(001), with two interfaces", "formula": "Ca54Sc6O79Si88", "method": "A stack is periodic, with two abrupt interfaces on Si(001), and has no native oxide, interlayer, hydrogen or fixed charge. The insulator has just enough extra anions to take the electrons of the faces' cut bonds. The insulator was melted and quenched between the faces by the learned potential PET-MAD, with every mass set to 25 u, under restraints that keep the channel whole, its back bonds free of anions, the anions apart and the film unpolarised. Then r²SCAN relaxed it for up to about eight steps at one k-point, with the channel's inner planes held, and lined up the two sides by the potentials at their atoms. The insulator's edges are medians over 6 cells of the glass alone, which PET-MAD quenched and r²SCAN relaxed. They are from PBE0 with 1/ε∞ of exact exchange, in one snapshot of PET-MAD's zero-point and 300 K vibrations. The channel's edges are HSE06's at r²SCAN's lattice, with the valence edge raised as spin–orbit coupling raises r²SCAN's. The code is our DFT code, but for the channel's lattice and spin–orbit shift and the glass's ε∞, which are VASP's.", "check_against_measurements": {"summary": "This method failed its check, against internal photoemission from one group on 12 channels and photoemission from seven groups on silicon. Between channels, a change in the insulator's conduction edge over the channel's valence edge was 0.68 eV off (root mean square), where 0.5 was allowed and predicting no change gives 0.70. A change of insulator was 0.69 eV off for electrons, against 0.64, and 0.87 for holes, against 0.92. Without silica, both were about twice as far off as predicting no change. Against internal photoemission, the conduction edges of insulators other than silica lay 0.5 eV too low on silicon, on average, and 0.5 eV too high on germanium. Barriers for holes were 0.7 eV too high on average, and Al₂O₃'s and HfO₂'s on silicon 0.9 to 2.3 eV too high. Nine of the alloy channels weren't compared, SiGe among them. The channel's gap, which the barrier for electrons subtracts, is unchecked, as are the density, the permittivity and the bonds.", "properties": {}}, "caveats": ["The potential feels no long-range field, and it sets where the ions near the interface end up, and so the interface's dipole. Melting eight pairs again in r²SCAN moved their mean barriers by up to 0.7 eV, and the standard errors leave that out.", "A stack has a gap if r²SCAN gives it over 0.3 eV at its one k-point. The others are averaged in, and the mean is unsound if they are the majority.", "By our own rule, a cell is partly crystallised if its cations' strongest Bragg peak is over half a perfect crystal's. Glassy ones have 0.15 to 0.4 of it, and some lie between.", "The hybrid's gaps of these glasses can miss those of real films by about 2 eV either way. Silica's is 9.9 eV against a measured 8.9 (Afanas'ev and Stesmans, 2000)."], "this_stack": {"electron_barrier_ev": 1.401, "hole_barrier_ev": 2.453, "r2scan_gap_at_one_k_point_ev": 1.106}, "mean_of_all_stacks": {"electron_barrier_ev": 1.365, "hole_barrier_ev": 2.49, "percent_with_a_gap": 90.0}, "partly_crystallised": false, "strongest_bragg_peak_of_the_cations": 0.218, "mean_atom_of_the_channel_faces": {"bonds_to_insulator_anions": 2.0, "bonds_to_insulator_cations": 0.0, "bonds_along_the_face": 0.0, "share_with_under_four_bonds": 0.0}, "largest_force_left_ev_angstrom": 0.547, "quench_ps": 13.8, "structure_from_learned_potential": {"lattice_angstrom": [[10.88, 0.0, 0.0], [0.0, 10.88, 0.0], [0.0, 0.0, 35.515]], "sites_fractional": [["Si", 0.0295, 0.0225, 0.385], ["Si", 0.2293, 0.2384, 0.3824], ["Si", 0.9873, 0.4813, 0.3783], ["Si", 0.2765, 0.7768, 0.3862], ["Si", 0.4851, 0.9814, 0.3861], ["Si", 0.7824, 0.27, 0.3869], ["Si", 0.5294, 0.5158, 0.3856], ["Si", 0.7318, 0.7259, 0.3826], ["Si", 0.1259, 0.3717, 0.3416], ["Si", 0.3775, 0.1253, 0.3473], ["Si", 0.1324, 0.878, 0.3461], ["Si", 0.3805, 0.6256, 0.3479], ["Si", 0.6332, 0.372, 0.3474], ["Si", 0.881, 0.1253, 0.3466], ["Si", 0.6234, 0.8729, 0.346], ["Si", 0.8728, 0.6231, 0.3429], ["Si", 0.9985, 0.2475, 0.3052], ["Si", 0.2533, 0.003, 0.3068], ["Si", 0.0024, 0.753, 0.3074], ["Si", 0.254, 0.504, 0.3072], ["Si", 0.502, 0.2512, 0.3084], ["Si", 0.7508, 0.0005, 0.3081], ["Si", 0.4996, 0.7499, 0.3068], ["Si", 0.7484, 0.4972, 0.3058], ["Si", 0.125, 0.125, 0.268], ["Si", 0.375, 0.375, 0.268], ["Si", 0.125, 0.625, 0.268], ["Si", 0.375, 0.875, 0.268], ["Si", 0.625, 0.125, 0.268], ["Si", 0.875, 0.375, 0.268], ["Si", 0.625, 0.625, 0.268], ["Si", 0.875, 0.875, 0.268], ["Si", 0.0, 0.0, 0.2298], ["Si", 0.25, 0.25, 0.2298], ["Si", 0.0, 0.5, 0.2298], ["Si", 0.25, 0.75, 0.2298], ["Si", 0.5, 0.0, 0.2298], ["Si", 0.75, 0.25, 0.2298], ["Si", 0.5, 0.5, 0.2298], ["Si", 0.75, 0.75, 0.2298], ["Si", 0.125, 0.375, 0.1915], ["Si", 0.375, 0.125, 0.1915], ["Si", 0.125, 0.875, 0.1915], ["Si", 0.375, 0.625, 0.1915], ["Si", 0.625, 0.375, 0.1915], ["Si", 0.875, 0.125, 0.1915], ["Si", 0.625, 0.875, 0.1915], ["Si", 0.875, 0.625, 0.1915], ["Si", 0.0, 0.25, 0.1532], ["Si", 0.25, 0.0, 0.1532], ["Si", 0.0, 0.75, 0.1532], ["Si", 0.25, 0.5, 0.1532], ["Si", 0.5, 0.25, 0.1532], ["Si", 0.75, 0.0, 0.1532], ["Si", 0.5, 0.75, 0.1532], ["Si", 0.75, 0.5, 0.1532], ["Si", 0.125, 0.125, 0.1149], ["Si", 0.375, 0.375, 0.1149], ["Si", 0.125, 0.625, 0.1149], ["Si", 0.375, 0.875, 0.1149], ["Si", 0.625, 0.125, 0.1149], ["Si", 0.875, 0.375, 0.1149], ["Si", 0.625, 0.625, 0.1149], ["Si", 0.875, 0.875, 0.1149], ["Si", 0.9998, 0.9983, 0.0769], ["Si", 0.2524, 0.2511, 0.0758], ["Si", 0.9993, 0.4987, 0.0773], ["Si", 0.2532, 0.7494, 0.0761], ["Si", 0.5005, 0.999, 0.0747], ["Si", 0.7491, 0.2531, 0.0765], ["Si", 0.4991, 0.4983, 0.075], ["Si", 0.7499, 0.7542, 0.0757], ["Si", 0.1248, 0.3788, 0.0383], ["Si", 0.3772, 0.1277, 0.0359], ["Si", 0.127, 0.8752, 0.0385], ["Si", 0.3741, 0.6243, 0.0359], ["Si", 0.6267, 0.3738, 0.0359], ["Si", 0.8758, 0.1268, 0.0399], ["Si", 0.6312, 0.8803, 0.0345], ["Si", 0.8785, 0.6255, 0.0394], ["Si", 0.0152, 0.2338, 0.0023], ["Si", 0.2276, 0.0186, 0.9997], ["Si", 0.0211, 0.7309, 0.0019], ["Si", 0.2276, 0.5171, 0.9977], ["Si", 0.5244, 0.2314, 0.9955], ["Si", 0.7431, 0.0311, 0.997], ["Si", 0.5227, 0.7305, 0.9992], ["Si", 0.7381, 0.5221, 0.0006], ["Ca", 0.7985, 0.9722, 0.6064], ["O", 0.1269, 0.1342, 0.398], ["Sc", 0.0904, 0.6975, 0.9221], ["O", 0.8396, 0.8258, 0.5644], ["O", 0.8625, 0.0413, 0.8782], ["Sc", 0.9134, 0.417, 0.926], ["O", 0.8078, 0.3425, 0.8902], ["O", 0.233, 0.7023, 0.7976], ["Ca", 0.6356, 0.9215, 0.7559], ["O", 0.051, 0.9273, 0.7993], ["Ca", 0.7609, 0.6447, 0.771], ["Ca", 0.2742, 0.2327, 0.9479], ["O", 0.6147, 0.0268, 0.5857], ["Ca", 0.0078, 0.0994, 0.9205], ["Sc", 0.9131, 0.7153, 0.6047], ["Ca", 0.6944, 0.7523, 0.684], ["Ca", 0.1668, 0.573, 0.608], ["O", 0.4119, 0.5115, 0.7653], ["O", 0.4785, 0.3159, 0.5824], ["O", 0.6923, 0.762, 0.8852], ["O", 0.2556, 0.6944, 0.8987], ["O", 0.7416, 0.0962, 0.7458], ["Ca", 0.63, 0.3755, 0.5326], ["Ca", 0.2969, 0.9308, 0.6999], ["O", 0.5054, 0.5221, 0.876], ["Ca", 0.3874, 0.7022, 0.6465], ["O", 0.3215, 0.9079, 0.6401], ["Ca", 0.3213, 0.9284, 0.4849], ["O", 0.0325, 0.5365, 0.9043], ["O", 0.8448, 0.3126, 0.711], ["Ca", 0.9554, 0.4029, 0.5497], ["O", 0.5317, 0.2677, 0.7037], ["Ca", 0.007, 0.7505, 0.431], ["O", 0.4899, 0.7595, 0.956], ["O", 0.3344, 0.5641, 0.4915], ["Ca", 0.4675, 0.0912, 0.829], ["Ca", 0.1503, 0.2502, 0.8393], ["O", 0.7241, 0.4866, 0.4887], ["O", 0.7997, 0.8211, 0.7362], ["O", 0.5439, 0.0344, 0.4242], ["Ca", 0.6669, 0.4067, 0.8471], ["O", 0.9606, 0.6739, 0.4891], ["O", 0.0089, 0.5937, 0.6543], ["O", 0.7836, 0.4996, 0.9576], ["O", 0.2229, 0.452, 0.8389], ["O", 0.9833, 0.9657, 0.4243], ["O", 0.2679, 0.0981, 0.8082], ["O", 0.6672, 0.9643, 0.8176], ["O", 0.2667, 0.4458, 0.96], ["O", 0.8829, 0.3835, 0.3963], ["Ca", 0.6694, 0.225, 0.6028], ["Ca", 0.7692, 0.6614, 0.5237], ["Ca", 0.0799, 0.8072, 0.6635], ["O", 0.4097, 0.943, 0.5409], ["O", 0.8011, 0.7832, 0.4182], ["Ca", 0.7125, 0.162, 0.9033], ["O", 0.6276, 0.6223, 0.9921], ["O", 0.6332, 0.1298, 0.9871], ["Ca", 0.8743, 0.9783, 0.7039], ["O", 0.8409, 0.5644, 0.5812], ["Ca", 0.3645, 0.492, 0.552], ["Ca", 0.4019, 0.7071, 0.7471], ["Ca", 0.0529, 0.7668, 0.7602], ["O", 0.2736, 0.9846, 0.958], ["O", 0.0193, 0.8004, 0.8822], ["Ca", 0.2706, 0.5171, 0.4343], ["Ca", 0.9559, 0.8803, 0.5141], ["Ca", 0.5295, 0.9552, 0.6389], ["O", 0.5587, 0.7269, 0.7967], ["Sc", 0.5892, 0.8271, 0.8433], ["O", 0.2673, 0.3049, 0.4215], ["O", 0.6685, 0.3914, 0.6419], ["Ca", 0.5095, 0.7674, 0.56], ["Ca", 0.1019, 0.0829, 0.7666], ["Ca", 0.4216, 0.1493, 0.5431], ["Ca", 0.6348, 0.9806, 0.5213], ["O", 0.1464, 0.4819, 0.5551], ["O", 0.5837, 0.7463, 0.6274], ["Ca", 0.9005, 0.4815, 0.4599], ["O", 0.1609, 0.2066, 0.8985], ["O", 0.619, 0.2104, 0.8477], ["Ca", 0.7843, 0.1407, 0.8116], ["Ca", 0.157, 0.6503, 0.5153], ["O", 0.8713, 0.8356, 0.6499], ["Ca", 0.2171, 0.4854, 0.7783], ["O", 0.378, 0.8817, 0.3995], ["O", 0.7218, 0.074, 0.6597], ["O", 0.2206, 0.7287, 0.4255], ["O", 0.2321, 0.7263, 0.7053], ["O", 0.5785, 0.1956, 0.5037], ["Ca", 0.1365, 0.2083, 0.4652], ["Ca", 0.5834, 0.4284, 0.7412], ["Ca", 0.4078, 0.5979, 0.8251], ["O", 0.9714, 0.783, 0.9621], ["Ca", 0.6482, 0.5531, 0.6039], ["O", 0.4279, 0.9069, 0.8587], ["Sc", 0.6988, 0.1998, 0.7007], ["O", 0.9271, 0.6862, 0.8053], ["Ca", 0.4599, 0.3594, 0.649], ["O", 0.9639, 0.2768, 0.9613], ["O", 0.6978, 0.5732, 0.7118], ["O", 0.7467, 0.2095, 0.4264], ["O", 0.0848, 0.9602, 0.7124], ["O", 0.749, 0.4237, 0.7867], ["O", 0.1588, 0.8608, 0.516], ["Ca", 0.3022, 0.4914, 0.898], ["Ca", 0.7642, 0.9883, 0.433], ["Ca", 0.8005, 0.2153, 0.4928], ["O", 0.0497, 0.5414, 0.4154], ["O", 0.9872, 0.239, 0.7928], ["O", 0.3138, 0.5045, 0.6523], ["O", 0.4742, 0.2692, 0.955], ["O", 0.084, 0.7668, 0.6004], ["O", 0.3327, 0.6798, 0.5832], ["Ca", 0.4723, 0.2185, 0.4505], ["O", 0.1216, 0.1292, 0.9885], ["Ca", 0.2236, 0.8917, 0.8305], ["O", 0.5632, 0.5665, 0.5479], ["Ca", 0.1563, 0.5346, 0.6931], ["Ca", 0.2454, 0.8713, 0.5765], ["Ca", 0.6117, 0.614, 0.9217], ["Ca", 0.8319, 0.4736, 0.6731], ["Ca", 0.5429, 0.6033, 0.4771], ["O", 0.8166, 0.0142, 0.4922], ["Sc", 0.9081, 0.3693, 0.7605], ["O", 0.6284, 0.6254, 0.3983], ["Ca", 0.8962, 0.871, 0.8339], ["Ca", 0.3678, 0.8551, 0.9179], ["O", 0.7943, 0.2746, 0.557], ["O", 0.4973, 0.8544, 0.7089], ["O", 0.0432, 0.4872, 0.7456], ["O", 0.8086, 0.0125, 0.9568], ["Ca", 0.8398, 0.8596, 0.9164], ["O", 0.128, 0.6302, 0.9852], ["O", 0.4758, 0.4643, 0.4248], ["O", 0.3123, 0.1373, 0.4866], ["O", 0.9841, 0.3212, 0.4894], ["Ca", 0.0697, 0.616, 0.8432], ["O", 0.609, 0.7829, 0.5031]]}, "structure_after_r2scan": {"lattice_angstrom": [[10.88, 0.0, 0.0], [0.0, 10.88, 0.0], [0.0, 0.0, 35.515]], "sites_fractional": [["Si", 0.0266, 0.019, 0.3845], ["Si", 0.2274, 0.235, 0.3826], ["Si", 0.9838, 0.4794, 0.3787], ["Si", 0.2729, 0.7743, 0.3853], ["Si", 0.4827, 0.9778, 0.3846], ["Si", 0.7785, 0.2672, 0.386], ["Si", 0.5242, 0.5197, 0.3851], ["Si", 0.7319, 0.7245, 0.3815], ["Si", 0.1256, 0.3717, 0.3423], ["Si", 0.3762, 0.1243, 0.347], ["Si", 0.13, 0.8762, 0.3456], ["Si", 0.3783, 0.6262, 0.347], ["Si", 0.6281, 0.3713, 0.3481], ["Si", 0.8791, 0.1237, 0.3463], ["Si", 0.6232, 0.8715, 0.3452], ["Si", 0.8733, 0.6219, 0.3425], ["Si", 0.9983, 0.247, 0.3054], ["Si", 0.252, 0.002, 0.3066], ["Si", 0.0015, 0.7517, 0.3069], ["Si", 0.2528, 0.5029, 0.307], ["Si", 0.5009, 0.2505, 0.3081], ["Si", 0.7501, 0.9998, 0.3076], ["Si", 0.4986, 0.7492, 0.3062], ["Si", 0.7466, 0.4952, 0.3061], ["Si", 0.125, 0.125, 0.268], ["Si", 0.375, 0.375, 0.268], ["Si", 0.125, 0.625, 0.268], ["Si", 0.375, 0.875, 0.268], ["Si", 0.625, 0.125, 0.268], ["Si", 0.875, 0.375, 0.268], ["Si", 0.625, 0.625, 0.268], ["Si", 0.875, 0.875, 0.268], ["Si", 0.0, 0.0, 0.2298], ["Si", 0.25, 0.25, 0.2298], ["Si", 0.0, 0.5, 0.2298], ["Si", 0.25, 0.75, 0.2298], ["Si", 0.5, 0.0, 0.2298], ["Si", 0.75, 0.25, 0.2298], ["Si", 0.5, 0.5, 0.2298], ["Si", 0.75, 0.75, 0.2298], ["Si", 0.125, 0.375, 0.1915], ["Si", 0.375, 0.125, 0.1915], ["Si", 0.125, 0.875, 0.1915], ["Si", 0.375, 0.625, 0.1915], ["Si", 0.625, 0.375, 0.1915], ["Si", 0.875, 0.125, 0.1915], ["Si", 0.625, 0.875, 0.1915], ["Si", 0.875, 0.625, 0.1915], ["Si", 0.0, 0.25, 0.1532], ["Si", 0.25, 0.0, 0.1532], ["Si", 0.0, 0.75, 0.1532], ["Si", 0.25, 0.5, 0.1532], ["Si", 0.5, 0.25, 0.1532], ["Si", 0.75, 0.0, 0.1532], ["Si", 0.5, 0.75, 0.1532], ["Si", 0.75, 0.5, 0.1532], ["Si", 0.125, 0.125, 0.1149], ["Si", 0.375, 0.375, 0.1149], ["Si", 0.125, 0.625, 0.1149], ["Si", 0.375, 0.875, 0.1149], ["Si", 0.625, 0.125, 0.1149], ["Si", 0.875, 0.375, 0.1149], ["Si", 0.625, 0.625, 0.1149], ["Si", 0.875, 0.875, 0.1149], ["Si", 0.9983, 0.999, 0.0772], ["Si", 0.2517, 0.2509, 0.0756], ["Si", 0.9978, 0.5005, 0.0769], ["Si", 0.2524, 0.7486, 0.0765], ["Si", 0.5001, 0.999, 0.0751], ["Si", 0.7476, 0.2536, 0.0767], ["Si", 0.4992, 0.4976, 0.0751], ["Si", 0.7503, 0.7531, 0.0756], ["Si", 0.1225, 0.3789, 0.0383], ["Si", 0.376, 0.1253, 0.0358], ["Si", 0.1233, 0.8726, 0.0395], ["Si", 0.372, 0.6224, 0.0365], ["Si", 0.6249, 0.3723, 0.0353], ["Si", 0.8715, 0.1252, 0.0404], ["Si", 0.629, 0.8786, 0.0353], ["Si", 0.8768, 0.6259, 0.0377], ["Si", 0.0105, 0.2332, 0.0032], ["Si", 0.2229, 0.0149, 0.0011], ["Si", 0.0217, 0.7321, 0.0005], ["Si", 0.2257, 0.5173, 0.998], ["Si", 0.523, 0.2281, 0.9952], ["Si", 0.7391, 0.0273, 0.9979], ["Si", 0.519, 0.7296, 0.0005], ["Si", 0.7337, 0.5216, 0.9998], ["Ca", 0.7801, 0.9758, 0.6049], ["O", 0.1231, 0.1317, 0.397], ["Sc", 0.0908, 0.6913, 0.92], ["O", 0.8157, 0.8233, 0.5635], ["O", 0.8789, 0.0271, 0.8836], ["Sc", 0.9085, 0.4109, 0.9263], ["O", 0.8101, 0.3342, 0.8887], ["O", 0.2188, 0.6921, 0.8008], ["Ca", 0.6015, 0.9182, 0.7576], ["O", 0.0562, 0.9194, 0.8012], ["Ca", 0.7367, 0.6511, 0.7728], ["Ca", 0.2699, 0.2347, 0.9517], ["O", 0.5922, 0.0155, 0.5847], ["Ca", 0.0241, 0.0743, 0.927], ["Sc", 0.8793, 0.7154, 0.6049], ["Ca", 0.6595, 0.7434, 0.6855], ["Ca", 0.1301, 0.5613, 0.6114], ["O", 0.4063, 0.5048, 0.7711], ["O", 0.4513, 0.2971, 0.5848], ["O", 0.6671, 0.7701, 0.8869], ["O", 0.2568, 0.6959, 0.8957], ["O", 0.7005, 0.092, 0.7426], ["Ca", 0.6061, 0.3549, 0.5345], ["Ca", 0.2686, 0.9183, 0.6984], ["O", 0.4912, 0.5128, 0.8768], ["Ca", 0.3559, 0.6896, 0.6475], ["O", 0.3041, 0.8981, 0.6388], ["Ca", 0.2938, 0.9097, 0.4865], ["O", 0.03, 0.5284, 0.9046], ["O", 0.8126, 0.3128, 0.7146], ["Ca", 0.9256, 0.3919, 0.5498], ["O", 0.5007, 0.2662, 0.7054], ["Ca", 0.0014, 0.7444, 0.4325], ["O", 0.4803, 0.7609, 0.9578], ["O", 0.3087, 0.5444, 0.494], ["Ca", 0.3989, 0.1315, 0.846], ["Ca", 0.0967, 0.2448, 0.8452], ["O", 0.7125, 0.4649, 0.493], ["O", 0.7612, 0.821, 0.735], ["O", 0.5418, 0.0302, 0.4229], ["Ca", 0.6503, 0.3954, 0.8505], ["O", 0.9397, 0.6609, 0.4899], ["O", 0.9806, 0.5826, 0.6606], ["O", 0.7772, 0.4968, 0.9565], ["O", 0.1947, 0.434, 0.842], ["O", 0.9822, 0.9631, 0.4243], ["O", 0.2362, 0.1474, 0.8082], ["O", 0.6907, 0.9485, 0.8168], ["O", 0.2639, 0.4473, 0.9598], ["O", 0.8779, 0.3814, 0.3953], ["Ca", 0.6419, 0.2122, 0.6053], ["Ca", 0.751, 0.6469, 0.5246], ["Ca", 0.0352, 0.7892, 0.6684], ["O", 0.384, 0.9205, 0.5419], ["O", 0.8, 0.7825, 0.4173], ["Ca", 0.7245, 0.1488, 0.9016], ["O", 0.6238, 0.6224, 0.9911], ["O", 0.6306, 0.1257, 0.9861], ["Ca", 0.8417, 0.9763, 0.7047], ["O", 0.8144, 0.5581, 0.5832], ["Ca", 0.3331, 0.4702, 0.5553], ["Ca", 0.3752, 0.6968, 0.7502], ["Ca", 0.0543, 0.7616, 0.7624], ["O", 0.2551, 0.9787, 0.958], ["O", 0.0178, 0.7848, 0.8786], ["Ca", 0.2584, 0.5118, 0.4346], ["Ca", 0.9339, 0.8687, 0.5132], ["Ca", 0.5081, 0.9383, 0.6372], ["O", 0.5291, 0.7443, 0.7994], ["Sc", 0.5752, 0.8476, 0.8445], ["O", 0.2642, 0.2968, 0.4228], ["O", 0.6425, 0.3768, 0.6449], ["Ca", 0.4784, 0.7449, 0.5606], ["Ca", 0.084, 0.0815, 0.7689], ["Ca", 0.4058, 0.1247, 0.5452], ["Ca", 0.6198, 0.9584, 0.5211], ["O", 0.1151, 0.4667, 0.5588], ["O", 0.5521, 0.7253, 0.6274], ["Ca", 0.8829, 0.4694, 0.4598], ["O", 0.1722, 0.1878, 0.9002], ["O", 0.5974, 0.1986, 0.8501], ["Ca", 0.7417, 0.1442, 0.8042], ["Ca", 0.1328, 0.6312, 0.5185], ["O", 0.8332, 0.8309, 0.6495], ["Ca", 0.226, 0.4216, 0.7823], ["O", 0.3751, 0.879, 0.3977], ["O", 0.6983, 0.078, 0.6575], ["O", 0.2166, 0.7271, 0.4249], ["O", 0.2037, 0.7173, 0.7075], ["O", 0.5583, 0.1779, 0.5046], ["Ca", 0.1205, 0.2001, 0.4649], ["Ca", 0.5703, 0.4195, 0.7447], ["Ca", 0.3955, 0.6055, 0.8281], ["O", 0.9794, 0.7859, 0.9598], ["Ca", 0.6215, 0.5361, 0.6051], ["O", 0.4113, 0.9282, 0.8605], ["Sc", 0.668, 0.2017, 0.6987], ["O", 0.9112, 0.6846, 0.8028], ["Ca", 0.43, 0.3481, 0.6514], ["O", 0.9633, 0.2708, 0.9611], ["O", 0.6752, 0.5681, 0.7151], ["O", 0.7465, 0.2066, 0.426], ["O", 0.057, 0.9521, 0.7135], ["O", 0.7306, 0.4167, 0.7904], ["O", 0.1337, 0.8419, 0.5174], ["Ca", 0.2867, 0.4824, 0.8972], ["Ca", 0.7596, 0.987, 0.4305], ["Ca", 0.7808, 0.2043, 0.4931], ["O", 0.041, 0.5366, 0.4172], ["O", 0.9446, 0.218, 0.7934], ["O", 0.2824, 0.4921, 0.6548], ["O", 0.4698, 0.2657, 0.9549], ["O", 0.0538, 0.759, 0.6051], ["O", 0.2976, 0.6622, 0.5842], ["Ca", 0.4494, 0.1963, 0.4523], ["O", 0.1177, 0.1275, 0.991], ["Ca", 0.2008, 0.8607, 0.8399], ["O", 0.5325, 0.5429, 0.5493], ["Ca", 0.1326, 0.5217, 0.6981], ["Ca", 0.2171, 0.8556, 0.5784], ["Ca", 0.5929, 0.6147, 0.9219], ["Ca", 0.8039, 0.4682, 0.6754], ["Ca", 0.5192, 0.5816, 0.4816], ["O", 0.7966, 0.0022, 0.4908], ["Sc", 0.8893, 0.362, 0.7635], ["O", 0.6305, 0.6225, 0.3965], ["Ca", 0.8898, 0.8758, 0.833], ["Ca", 0.3641, 0.8595, 0.9195], ["O", 0.7729, 0.2555, 0.5595], ["O", 0.4679, 0.841, 0.7093], ["O", 0.0475, 0.452, 0.752], ["O", 0.8058, 0.001, 0.9583], ["Ca", 0.8336, 0.8502, 0.9168], ["O", 0.1279, 0.6302, 0.9846], ["O", 0.4646, 0.4773, 0.4246], ["O", 0.2908, 0.1176, 0.4875], ["O", 0.9656, 0.3091, 0.49], ["Ca", 0.0487, 0.5974, 0.8399], ["O", 0.5879, 0.7604, 0.5056]]}, "definitions": "The barrier for holes is the channel's valence edge less the insulator's, and that for electrons is the insulator's conduction edge less the channel's. By our own rule, the glass's valence edge passes over one filled level for every 20 anions, which in oxides usually puts it 0.2 to 0.7 eV under the highest, and with nitrogen can put it further. Its conduction edge passes over up to as many empty levels that are spread over fewer than ten atoms.", "run_times": ["r²SCAN and HSE06 on the channel's crystal in our DFT code (8 atoms): 26 s on 16 vCPUs (Intel Xeon).", "melt, quench and vibrations of the glass with PET-MAD, 6 runs (115 atoms): 2,684 to 2,909 s each on 4 vCPUs (AMD EPYC).", "r²SCAN relaxation of the glass in our DFT code, 6 runs (115 atoms): 146 to 559 s each on 16 vCPUs (AMD EPYC, Intel Xeon).", "levels of the glass in our DFT code, once with HSE06 and twice with dielectric-dependent PBE0, 6 runs (115 atoms): 338 to 557 s each on 16 vCPUs (AMD EPYC, Intel Xeon).", "melt and quench of the insulator on the channel with PET-MAD, 10 runs (227 atoms): 669 to 2,847 s each on 16 vCPUs (AMD EPYC, Intel Xeon).", "r²SCAN relaxation of the stack in our DFT code, 10 runs (227 atoms): 162 to 442 s each on 16 vCPUs (AMD EPYC, Intel Xeon)."]}